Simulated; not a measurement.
{"formula": "Cu2GeSe3", "space_group": "Imm2", "property": "phonon spectrum", "method": {"name": "harmonic phonons by finite displacements in r²SCAN", "program": "The DFT code for the forces and phonopy 4.13 for the dynamical matrices, with our own scripts for the force constants, their interpolation and the sums", "known_error": "In our tests on crystals that r²SCAN makes metals without moments, the entropy at 298 K was typically 2% from the measured one and at worst 13% too low (13 crystals), the highest optical frequency at Γ, without any longitudinal shift, typically 4% and at worst 14% (14), and the zone's boundary wasn't tested. Those tests had phonopy's usual interpolation, and not this one, which hasn't been tested against measurement. It's least sure for the softest sound waves, which it can make too stiff or too soft, and so for the displacements, above all in layers, chains or molecules."}, "notes": ["The force constants are from frozen waves at 5 distinct wavevectors, on a superlattice that is at least 7 Å across.", "The electrons are smeared by 0.15 eV, which weakens any anomaly that comes from the Fermi surface.", "On a superlattice under 10 Å across the displacements may be off by 5% or more, since it has few of the long waves on which they rest.", "The sums over the modes are given whether or not the crystal survives to each temperature, and leave out anharmonicity, thermal expansion and the electrons' part.", "The k-points can move a metal's low modes far: in our tests a denser mesh raised one by half in one metal, and made a large imaginary one real in another.", "An instability that the Fermi surface causes between the calculated wavevectors could be missed, as could a weak one to a uniform strain.", "The Debye temperature is that of a Debye spectrum with the same mean frequency, and can lie far from the usual one, which rests on the sound waves.", "Wavevectors q are in the reciprocal axes of the conventional cell. After ≡ comes the shortest equivalent one.", "The remaining notes are on the crystal's structure and ground state.", "r²SCAN puts Cu's and Ag's filled d levels too high, so such a compound's gap is typically 0.6 to 1.1 eV too narrow, and can close."], "caution": "Some of these results are doubtful; see the notes after them.", "values": {"has_imaginary_modes": false, "highest_frequency_cm-1": 278, "optical_frequencies_at_gamma_cm-1": [54, 76, 86, 94, 142, 142, 175, 181, 182, 182, 197, 199, 202, 249, 270], "frequencies_at_zone_boundary_cm-1": {"q = (0, 0, 1) ≡ (0, 1, 0)": [42, 47, 65, 67, 67, 70, 106, 106, 148, 176, 180, 181, 191, 193, 200, 201, 253, 274], "q = (0, 1/2, 1/2)": [49, 50, 54, 65, 67, 70, 116, 118, 141, 176, 183, 186, 187, 198, 199, 203, 252, 277], "q = (1/2, 0, 1/2)": [51, 53, 66, 82, 91, 91, 147, 151, 153, 157, 171, 194, 198, 205, 206, 210, 238, 274], "q = (1/2, 1/2, 0)": [57, 65, 70, 80, 84, 89, 138, 138, 157, 166, 180, 191, 197, 199, 205, 219, 240, 278]}, "dispersion_cm-1": {"(ζ, 0, 0)": {"ζ = 0": [0, 0, 0, 54, 76, 86, 94, 142, 142, 175, 181, 181, 182, 197, 199, 202, 249, 270], "ζ = 1/4*": [39, 44, 65, 82, 87, 88, 102, 147, 150, 169, 174, 182, 191, 202, 207, 207, 242, 274], "ζ = 1/2*": [55, 64, 69, 81, 84, 90, 134, 148, 153, 166, 180, 191, 195, 201, 204, 218, 239, 278], "ζ = 3/4*": [55, 63, 64, 65, 76, 100, 123, 125, 150, 168, 178, 183, 194, 201, 202, 208, 245, 276], "ζ = 1": [42, 47, 65, 67, 67, 70, 106, 106, 148, 176, 180, 181, 191, 193, 200, 201, 253, 274]}, "(0, ζ, 0)": {"ζ = 0": [0, 0, 0, 54, 76, 86, 94, 142, 142, 175, 181, 181, 182, 197, 199, 202, 249, 270], "ζ = 1/4*": [14, 20, 31, 53, 76, 84, 92, 138, 145, 176, 178, 181, 186, 197, 199, 202, 250, 271], "ζ = 1/2*": [27, 38, 51, 59, 73, 78, 86, 132, 147, 174, 180, 181, 188, 196, 199, 202, 251, 272], "ζ = 3/4*": [37, 49, 54, 70, 71, 76, 86, 121, 148, 175, 181, 181, 189, 195, 200, 201, 252, 274], "ζ = 1": [42, 47, 65, 67, 67, 70, 106, 106, 148, 176, 180, 181, 191, 193, 200, 201, 253, 274]}, "(0, 0, ζ)": {"ζ = 0": [0, 0, 0, 54, 76, 86, 94, 142, 142, 175, 181, 181, 182, 197, 199, 202, 249, 270], "ζ = 1/4*": [32, 39, 53, 58, 73, 79, 85, 139, 141, 177, 180, 183, 184, 200, 201, 201, 249, 273], "ζ = 1/2*": [50, 50, 57, 64, 65, 67, 108, 133, 135, 179, 181, 186, 187, 197, 200, 203, 252, 277], "ζ = 3/4*": [44, 48, 54, 58, 68, 70, 119, 120, 140, 178, 180, 184, 191, 192, 200, 202, 253, 276], "ζ = 1": [42, 47, 65, 67, 67, 70, 106, 106, 148, 176, 180, 181, 191, 193, 200, 201, 253, 274]}}, "density_of_states": {"bin_width_cm-1": 20, "percent_of_modes": [0, 1, 11, 13, 9, 2, 5, 8, 10, 15, 14, 1, 4, 6]}, "mean_frequency_cm-1": 148, "mean_frequency_by_element_cm-1": {"Cu": 124, "Ge": 177, "Se": 155}, "debye_temperature_of_the_mean_frequency_K": 284, "widest_gap_cm-1": 19, "branch_groups": [{"branches": 16, "range_cm-1": [0, 219], "kinetic_energy_percent": {"Se": 51, "Cu": 37, "Ge": 12}}, {"branches": 1, "range_cm-1": [238, 253], "kinetic_energy_percent": {"Ge": 52, "Se": 48}}, {"branches": 1, "range_cm-1": [270, 278], "kinetic_energy_percent": {"Ge": 59, "Se": 41}}], "zero_point_energy_meV_per_atom": 27.5, "vibrational_free_energy_meV_per_atom": {"50 K": 27, "100 K": 22, "200 K": -1, "298 K": -34, "600 K": -180, "1000 K": -433}, "vibrational_entropy_J_per_K_mol_atoms": {"50 K": 5.1, "100 K": 14.0, "200 K": 28.0, "298 K": 37.2, "600 K": 54.2, "1000 K": 66.8}, "isochoric_heat_capacity_J_per_K_mol_atoms": {"50 K": 8.8, "100 K": 17.1, "200 K": 22.4, "298 K": 23.7, "600 K": 24.6, "1000 K": 24.8}, "isochoric_specific_heat_at_298_K_J_per_g_K": 0.326, "mean_on_site_force_constant_N_per_m": {"Cu": 69, "Ge": 161, "Se": 131}, "rms_displacement_along_one_axis_at_298_K_Å": {"Cu": 0.127, "Ge": 0.095, "Se": 0.099}, "rms_displacement_along_one_axis_at_0_K_Å": {"Cu": 0.053, "Ge": 0.042, "Se": 0.043}, "rms_displacement_by_axis_at_298_K_Å": {"Cu": {"a": 0.125, "b": 0.125, "c": 0.13}, "Ge": {"a": 0.096, "b": 0.093, "c": 0.098}, "Se": {"a": 0.102, "b": 0.097, "c": 0.099}}}, "measured": ["Measured: Debye temperature 168 K.", "Measured: heat capacity 148 J/(mol K) (300 K).", "Measured: standard entropy 233.3 J/(mol K) (298 K, EMF).", "Measured: standard entropy 223.4 J/(mol K), or 37.23 J/(K·mol of atoms) (298 K, EMF)."], "structure": {"cell": {"a": 3.986, "b": 11.727, "c": 5.537}, "sites": [["Cu", "4d", 0, 0.3327, 0], ["Ge", "2a", 0, 0, 0.0293], ["Se", "2b", 0, 0.5, 0.255], ["Se", "4d", 0, 0.1699, 0.2629]], "relaxed_in": "r²SCAN", "starting_structure": "a calculated one from the Materials Project"}, "ground_state": {"method": "r²SCAN", "program": "dft", "energy_above_hull_meV_per_atom": 12, "magnetic_order": "none"}, "notes_on_the_results": {"notes": ["For the interpolation, each force constant is shared among its pair's periodic images, with weights that fall as the seventh power of their distance, and the shares are then adjusted to meet Born and Huang's conditions of rotational invariance and zero stress. That leaves the modes at the superlattice's own wavevectors as they were calculated.", "The zone's boundary is listed only where a wave doubles the cell. The softest mode there has 50% of its kinetic energy on Se, 35% on Cu and 15% on Ge, and moves the atoms mostly along a. Cu moves furthest.", "It's calculated as a metal, without LO–TO splitting, so if the real crystal has a gap, the top of each band of modes may be too low.", "The dispersion's lines are in the reciprocal axes of the conventional cell, and run from Γ up to the wave that doubles the primitive cell. A point with * is interpolated, which is least sure for the lowest branches, and can make a real mode imaginary, or an imaginary one real. On a superlattice under 10 Å across, a low mode with * can be off by half or more, as one was in our test of HfVGe."]}, "run_times": {"this_property": ["r²SCAN single point, 50 runs: from 20 s (6 atoms, 840 k-points) to 83 s (12 atoms, 420 k-points) on 16 vCPUs, summing to 40 min.", "phonopy, phonon spectrum and thermal properties from given force constants (6 atoms): 2 s on 4 vCPUs (AMD EPYC).", "phonopy, phonon spectrum and thermal properties from given force constants (6 atoms): 2 s on 1 vCPU (Intel Xeon).", "phonopy, phonon density of states from given force constants (6 atoms): 1 s on 1 vCPU (Intel Xeon).", "phonopy, phonon dispersion from given force constants (6 atoms): 1 s on 1 vCPU (Intel Xeon).", "Together these used 11 vCPU-hours."]}}